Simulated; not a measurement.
{"formula": "Ca2MnGaO5", "space_group": "Pnma", "property": "relaxed structure and formation energy", "method": {"name": "r²SCAN+U (U = 1.7 eV on Mn)", "program": "dft", "known_error": "On oxides and halides with a U in our tests, it missed measured formation enthalpies by 0.03 eV per atom and volumes by 1% on average. Its competing phases and elements may have used any of our builds. Put on one zero, their energies agreed within 0.13 meV per atom in nine of ten, but about one magnetic run in fifty ended in another state."}, "notes": ["The hull is built from a list of measured and predicted phases of these elements, in the same method. Most of those were relaxed by a learned potential and then loosely by DFT, which in a few left the potential's cell as it was.", "The energies of the metals with a U, and of O₂, F₂ and Cl₂, each have a shift that is fitted to measured formation enthalpies.", "The states at the Fermi level are averaged over about 0.1 eV.", "A label such as O1 counts that element's sites, in the structure's order.", "The formation energy is relative to fcc Ca, Mn's fitted energy, α-Ga and O₂'s fitted energy.", "r²SCAN+U can choose the wrong magnetic order, or give one to a crystal that really has none."], "caution": "Some of these results are doubtful; see the notes after them.", "values": {"formation_energy_eV_per_atom": -2.692, "energy_above_hull_meV_per_atom": 0, "band_gap_eV": 0.0, "states_at_fermi_level_per_eV_per_atom": 0.06, "unenhanced_sommerfeld_coefficient_mJ_per_K2_per_mol_of_atoms": 0.13, "density_g_per_cm3": 4.28, "volume_Å3_per_atom": 12.27, "magnetic_order": "ferromagnetic", "kind_of_order_is_decided_in_this_method": false, "net_moment_μB_per_formula_unit": 4.0, "dimensions_of_bonding": 3, "is_polar": false, "nearest_neighbours_Å": {"Ga–O": 1.82, "Mn–O": 1.92, "Ca–O": 2.3}, "neighbours": {"Ca": "8 O at 2.30 to 3.00 Å [1 more O at 3.37 Å]", "Mn": "6 O (2 at 1.92, 2 at 1.96 and 2 at 2.20 Å) [MnO₆ octahedron, uneven bonds, angles 86 to 94°]", "Ga": "4 O (2 at 1.82, 1 at 1.89 and 1 at 1.90 Å) [GaO₄ tetrahedron, angles 105 to 122°]", "O1": "2 Ga at 1.89 and 1.90 Å (125° apart) and 2 Ca at 2.35 Å", "O2": "1 Ga at 1.82 Å, 1 Mn at 2.20 Å and 3 Ca (1 at 2.30, 1 at 2.45 and 1 at 3.00 Å)", "O3": "2 Mn at 1.92 and 1.96 Å (165° apart) and 4 Ca at 2.42 to 2.75 Å"}, "shortest_distances_of_other_pairs_Å": {"Ca–Mn": 3.05, "Ca–Ga": 3.3, "Ca–Ca": 3.31, "Ga–Ga": 3.35, "Mn–Ga": 3.77, "Mn–Mn": 3.84}, "lowest_mixture_of_other_formulas": [{"formula": "Ca3Ga4O9", "space_group": "Cmm2", "share_of_atoms": 0.444, "formation_energy_eV_per_atom": -2.653, "structure_is_from": "the Materials Project"}, {"formula": "CaMn2O4", "space_group": "Pbcm", "share_of_atoms": 0.389, "formation_energy_eV_per_atom": -2.469}, {"formula": "CaO", "space_group": "Fm-3m", "share_of_atoms": 0.167, "formation_energy_eV_per_atom": -3.293, "structure_is_from": "the Materials Project"}], "energy_above_that_mixture_meV_per_atom": -4}, "structure": {"cell": {"a": 5.322, "b": 14.975, "c": 5.541}, "sites": [["Ca", "8d", 0.019, 0.1099, 0.4753], ["Mn", "4a", 0, 0, 0], ["Ga", "4c", 0.0459, 0.25, 0.9343], ["O", "4c", 0.3973, 0.25, 0.8756], ["O", "8d", 0.0346, 0.644, 0.9264], ["O", "8d", 0.236, 0.5149, 0.2686]], "relaxed_in": "r²SCAN+U (U = 1.7 eV on Mn)", "before_relaxation": {"source": "a calculated one from the Materials Project", "space_group": "Pnma", "cell": {"a": 5.306, "b": 14.952, "c": 5.535}, "sites": [["Ca", "8d", 0.015, 0.1086, 0.474], ["Mn", "4a", 0, 0, 0], ["Ga", "4c", 0.0491, 0.25, 0.9322], ["O", "4c", 0.4028, 0.25, 0.8788], ["O", "8d", 0.0293, 0.6427, 0.9308], ["O", "8d", 0.2436, 0.5131, 0.2592]]}}, "notes_on_the_results": {"notes": ["DFT reaches this structure both by itself and after a learned potential has taken the relaxation's first steps. No distortion of lower symmetry was looked for, except any that an order of spins or orbitals brings, so the crystal may be unstable against one.", "Through its 8 O, Ca shares faces with 3 Ca and 3 Mn, edges with 1 Mn and 1 Ga, and corners with 9 Ca and 3 Ga. Through its 6 O, Mn shares faces with 6 Ca, edges with 2 Ca, and corners with 4 Mn (Mn–O–Mn 165°) and 2 Ga. Through its 4 O, Ga shares edges with 2 Ca, and corners with 6 Ca, 2 Mn and 2 Ga (Ga–O–Ga 125°).", "Another structure of this formula, one from the Materials Project in space group Ima2, lies 1 meV per atom above the crystal, which counts as a tie, and has nearly the same volume.", "The relaxed crystal is itself among the listed phases, one from the Materials Project, and the Materials Project or the COD lists a sample in its space group.", "The magnetic order is undecided, since the lowest states are too close to rank with confidence.", "Occupations of the d shells' natural orbitals, out of 1 for each spin, with U = 1.7 eV on Mn: Mn, majority 1.00 × 3, 0.93, 0.53 and minority 0.23, 0.15, 0.10, 0.08, 0.07.", "The electrons with a U may settle in several states, and this is the lowest that a search found in this cell.", "The crystal comes out as a metal with its U, which suits insulators: a U favours moments, and an order of charges or orbitals that would open a gap can be missed."]}, "run_times": {"relaxation_and_ground_state": ["The learned potential PET-OMat, first guess at the structure, which DFT may not use (36 atoms): 9 s on 4 vCPUs (Intel Xeon).", "r²SCAN+U single point, 6 runs (36 atoms, spin-polarised): from 14 s (12 k-points, light settings) to 66 s (24 k-points) on 4 vCPUs, summing to 3.6 min.", "r²SCAN+U single point, 23 runs (spin-polarised): from 20 s (36 atoms, 72 k-points, light settings) to 3.3 min (144 atoms, 32 k-points, light settings) on 16 vCPUs (AMD EPYC), summing to 22 min.", "r²SCAN+U single point (36 atoms, 100 k-points, spin-polarised): 4 s on one H100 GPU.", "r²SCAN+U search for the lowest filling of the orbitals, 3 runs (36 atoms, 9 k-points, spin-polarised, light settings): 17 s to 1.8 min each on 4 vCPUs, summing to 2.6 min.", "r²SCAN+U relaxation, 4 runs (36 atoms, spin-polarised): from 39 s (40 k-points, 5 steps) to 73 s (50 k-points, 7 steps) on 16 vCPUs (AMD EPYC), summing to 3.5 min.", "r²SCAN+U relaxation (36 atoms, 24 k-points, spin-polarised, 6 steps): 5 s on one H100 GPU.", "r²SCAN+U single point with band energies, 2 runs (36 atoms, 200 k-points, spin-polarised): 36 s (bands at 4 k-points) and 80 s (bands at 130 k-points) on 16 vCPUs (AMD EPYC).", "Together these used 7.8 vCPU-hours and 9 s of an H100."]}}